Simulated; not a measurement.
{"formula": "SrTiO3", "space_group": "R-3", "property": "Bader charges", "method": {"name": "r²SCAN, with Bader's analysis of the density", "program": "our DFT code", "known_error": "In our tests on over 100 crystals, our DFT code's and VASP's mean charges of an element differed by 0.01 e in the median, and by about 0.3 e at most, in perchlorates, where our DFT code's match a calculation with all the electrons."}, "notes": ["A Bader charge is not an oxidation state: in a salt it's usually smaller, and in an alloy it also counts how the atoms share the space.", "Our own script averages the atoms' charges, and gives any maximum of the density on a bond between two like atoms of a non-metal or metalloid to those atoms.", "The remaining notes are on the crystal's structure and ground state.", "In a wide-gap oxide of Ti, V, Nb, Ta, Mo or W, the gap in r²SCAN is typically 0 to 15% below the measured edge of absorption, by our tests."], "caution": "The crystal's structure or ground state is in some doubt; see the notes after the results.", "structure": {"cell": {"a": 5.378, "c": 15.838}, "sites": [["Sr", "6c", 0, 0, 0.131], ["Ti", "6c", 0, 0, 0.3468], ["O", "18f", 0.007, 0.4199, 0.9276]], "relaxed_in": "r²SCAN", "starting_structure": "a calculated one from the Open Quantum Materials Database"}, "values": {"mean_charges_e": {"Sr": 1.61, "Ti": 2.31, "O": -1.31}, "mean_basin_volumes_Å3": {"Sr": 16.3, "Ti": 7.2, "O": 14.2}}, "ground_state": {"method": "r²SCAN", "program": "our DFT code", "energy_above_hull_meV_per_atom": 126, "magnetic_order": "none"}, "notes_on_the_results": {"notes": ["The remaining notes are on the crystal's structure and ground state.", "The crystal lies 126 meV per atom above another structure of this formula, one from the Materials Project in space group I4/mcm."]}, "run_times": {"this_property": ["Our DFT code, r²SCAN single point with Bader charges (10 atoms, 320 k-points): 13 s on 4 vCPUs (AMD EPYC)."]}}